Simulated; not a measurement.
{"formula": "RhIrPt2", "space_group": "P4mm", "property": "orbital make-up of the electronic states", "method": {"name": "r²SCAN, with Löwdin's projections of the states", "program": "our DFT code", "known_error": "In our tests on 61 crystals, our DFT code and VASP agreed within 0.05 eV on a centre and 1 point on a share nine times in ten, but another choice of orbitals often changes a share by 10 to 60% of itself, and typically moves a centre by 0.1 eV, or by 0.3 for an early metal's d and 0.7 for a metal's p."}, "notes": ["Our DFT code projects the states on free atoms' orbitals, made orthogonal by Löwdin's method, and our own script averages over energy, so counts and shares are approximate.", "A shell's centre is the mean energy of the middle 80% of its filled states, over all its element's atoms, and its marks are the means around their 10% and 90% points. Its count includes its share of the bonds, so a formally empty shell has one too.", "Energies are from the Fermi level, and states are counted down to −12 eV. A shell may have gaps between its marks, so its centre is a mean and needn't be a level. Weight in a distant band can pull a mark far out, and the centre too.", "Densities of states are of both spins, and are converged to about 5%, except beside narrow peaks and in dips. Those at the Fermi level are averaged over about 0.1 eV, so beside a steep edge they take in its tail.", "The rest of the states lies in shells that aren't named, such as most elements' outer s, or in no orbital, as between the atoms. Most metals' empty p shells aren't projected on, so their neighbours' counts and shares take in part of that weight.", "These states are calculated without spin–orbit coupling, which would split Ir 5d and Pt 5d."], "structure": {"cell": {"a": 2.737, "c": 7.813}, "sites": [["Rh", "1a", 0, 0, 0], ["Ir", "1b", 0.5, 0.5, 0.2304], ["Pt", "1a", 0, 0, 0.4812], ["Pt", "1b", 0.5, 0.5, 0.7471]], "relaxed_in": "r²SCAN", "starting_structure": "a calculated one from the Alexandria database"}, "values": {"filled_shells": {"Rh 4d": {"electrons_per_atom": 8.1, "centre_eV": -3.29, "lower_mark_eV": -6.1, "upper_mark_eV": -0.7}, "Ir 5d": {"electrons_per_atom": 7.8, "centre_eV": -3.84, "lower_mark_eV": -6.6, "upper_mark_eV": -0.8}, "Pt 5d": {"electrons_per_atom": 8.9, "centre_eV": -3.67, "lower_mark_eV": -6.4, "upper_mark_eV": -0.9}}, "states_at_the_fermi_level_per_eV_per_atom": 1.17, "mean_states_per_eV_per_atom_in_ranges_from_the_fermi_level": {"−1.5 to 0 eV": 1.06, "−0.3 to 0 eV": 1.02, "0 to 0.3 eV": 1.51, "0 to 1.5 eV": 0.84}, "shares_at_the_fermi_level_percent": {"Pt 5d": 38, "Rh 4d": 30, "Ir 5d": 27, "the rest": 5}, "states_at_the_fermi_level_per_eV_per_atom_of_its_element": {"Rh 4d": 1.43, "Ir 5d": 1.27, "Pt 5d": 0.89}}, "ground_state": {"method": "r²SCAN", "program": "our DFT code", "energy_above_hull_meV_per_atom": 15, "magnetic_order": "none"}, "notes_on_the_results": {"notes": ["Within 1.5 eV of the Fermi level the density of states, per eV and atom and averaged over about 0.1 eV, is highest (1.62) at +0.25 eV. Within 1.5 eV of the Fermi level it is lowest (0.27) at the upper end of that range."]}, "run_times": {"this_property": ["Our DFT code, r²SCAN single point with density of states (4 atoms, 845 k-points, 5,184-point k-mesh for the density of states): 27 s on 4 vCPUs (AMD EPYC)."]}}